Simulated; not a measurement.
{"material": "amorphous Zr₅₆Ti₂₃Al₂₁ oxide", "nominal_atomic_percent": {"Al": 7.25, "O": 65.46, "Ti": 7.94, "Zr": 19.34}, "how_its_cells_were_made": "The learned potential PET-MAD-S 1.6 cooled 6 melts of about 100 atoms (starting temperature 3500 to 4000 K) at 76 to 87 K/ps, with its pressure corrected to DFT's, to 45% of their starting temperature, and then to 300 K in a few ps. VASP, in r²SCAN+rVV10 without spin, then relaxed each glass's atoms and volume at 0 K. Springs kept the hot anions from pairing. So fast a quench leaves more disorder than a real glass has, and the composition may really crystallise or unmix.", "cell": "Number 2 of 6. One cell's values scatter about the glass's.", "atoms_in_the_cell": {"Al": 6, "O": 63, "Ti": 8, "Zr": 19}, "structure": {"method": "A learned potential's quench, last relaxed in r²SCAN+rVV10 by our DFT code.", "cubic_cell_side_angstrom": 10.372, "positions_angstrom": {"Al": [[1.5, 3.07, 3.72], [8.78, 2.74, 2.54], [4.87, 5.25, 1.89], [9.64, 8.33, 1.21], [5.24, 3.83, 9.2], [0.58, 5.2, 7.19]], "O": [[3.95, 4.79, 8.3], [4.66, 0.86, 2.39], [7.35, 6.71, 6.88], [7.22, 2.75, 6.3], [3.51, 9.02, 2.85], [10.17, 6.8, 7.11], [3.35, 5.32, 0.96], [1.87, 7.07, 4.4], [7.5, 1.01, 8.15], [4.81, 4.67, 5.64], [7.65, 4.92, 4.55], [10.12, 3.3, 3.89], [2.22, 7.4, 0.34], [1.32, 0.02, 3.14], [10.11, 9.48, 5.68], [9.06, 9.38, 2.75], [7.97, 9.41, 0.32], [0.62, 4.89, 1.5], [9.47, 2.22, 9.31], [2.15, 2.07, 5.12], [2.06, 2.21, 7.68], [10.14, 2.14, 1.61], [8.63, 6.85, 1.74], [4.79, 2.01, 5.2], [4.72, 8.1, 0.17], [2.71, 10.12, 8.08], [9.83, 1.69, 6.17], [8.16, 8.8, 8.1], [4.21, 2.81, 10.36], [2.36, 4.58, 3.65], [6.05, 9.04, 2.33], [6.97, 7.66, 4.5], [7.44, 10.09, 5.55], [2.07, 4.86, 6.25], [6.38, 6.15, 2.37], [6.44, 4.6, 8.0], [8.72, 4.88, 9.6], [1.0, 4.9, 8.88], [0.14, 9.98, 0.52], [9.47, 4.19, 6.88], [6.67, 2.87, 9.83], [7.24, 7.04, 9.85], [8.13, 4.15, 1.71], [2.55, 7.59, 8.17], [4.04, 6.31, 3.21], [2.74, 10.26, 0.36], [2.3, 9.67, 5.49], [5.62, 5.14, 0.18], [0.63, 7.8, 2.22], [0.24, 10.07, 8.23], [5.5, 0.21, 0.05], [2.37, 2.08, 2.55], [5.35, 9.76, 7.72], [5.33, 3.63, 2.61], [4.32, 7.11, 5.71], [1.6, 2.18, 10.29], [5.11, 7.28, 8.19], [10.07, 7.76, 9.88], [9.41, 7.25, 4.43], [7.78, 2.37, 3.98], [4.7, 2.27, 7.89], [4.78, 9.7, 5.13], [7.61, 1.43, 1.72]], "Ti": [[3.02, 5.81, 4.9], [5.73, 5.95, 7.02], [1.17, 1.04, 1.45], [7.58, 10.0, 2.05], [7.47, 5.61, 0.78], [8.0, 6.42, 3.55], [9.03, 3.06, 5.42], [4.34, 9.6, 1.25]], "Zr": [[8.88, 6.74, 8.62], [3.17, 1.47, 9.25], [6.3, 8.79, 9.34], [3.29, 0.59, 3.92], [1.91, 6.2, 2.12], [0.21, 3.79, 10.29], [1.08, 0.58, 6.59], [9.03, 0.21, 9.25], [3.46, 3.19, 6.56], [6.16, 3.52, 4.47], [8.4, 8.4, 5.95], [6.18, 0.81, 6.47], [1.52, 8.84, 9.51], [5.71, 2.14, 1.14], [7.95, 3.12, 8.28], [5.08, 8.03, 3.86], [3.65, 6.41, 9.58], [0.66, 8.7, 4.05], [3.77, 8.77, 6.9]]}}, "density": {"method": "The volume that VASP's r²SCAN+rVV10 gave after the learned potential's quench.", "known_error": "It was 4% from the measured density (root mean square) in 45 oxide glasses and dense films.", "g_per_cm3": 4.89}, "thermal_conductivity": {"method": "Calculated by the harmonic theory of Allen and Feldman, in r²SCAN+rVV10 without spin, by our plane-wave PAW DFT code. That relaxed the cell's atoms again at its volume, to 0.003 eV/Å, and found its force constants by perturbation theory, at 500 eV and Γ. They were interpolated to 4×4×4 wavevectors, with the long-ranged forces of the Born charges. A mode's diffusivity sums its couplings to the others by the heat flux, and we gave that sum's delta function a Gaussian's standard deviation of 1.3 meV, which is four spacings of the lower half of the modes. The modes have Bose–Einstein statistics, and the structure is frozen at every temperature. Anharmonicity, the long free paths of sound waves, any electrons' heat and a film's interfaces are left out.", "known_error": "It usually reads low, and it failed its check on films. For about 55 bulk oxide glasses at room temperature, it gave a median 0.8 of the measured value, and 0.65 to 1.1 for eight in ten. About a quarter of those were measured as diffusivities, which we multiplied by our own heat capacities. For 19 oxide and nitride films the median was 0.8 too, but that range was 0.5 to 1.6, and it predicted the changes between one laboratory's films no better than assuming none. In–Zn and In–Ga–Zn oxides read 0.45 to 0.75, and no oxide of Hf or Zr could be checked. Other temperatures are nearly unchecked, and the cold values can be much lower still, as Si₃N₄'s was at 100 K.", "at_300_k_w_per_m_k": 1.14, "along_x_y_and_z_at_300_k_w_per_m_k": [1.16, 1.14, 1.12], "by_temperature_w_per_m_k": {"100 K": 0.512, "150 K": 0.75, "200 K": 0.925, "250 K": 1.05, "300 K": 1.14, "400 K": 1.25, "500 K": 1.31, "600 K": 1.35}}, "dielectric_response": {"method": "Perturbation theory in r²SCAN+rVV10 by our DFT code, on a shifted 2×2×2 mesh, with the ions' part from the harmonic modes at Γ. One soft mode can dominate that part in a cell.", "known_error": "These weren't themselves checked against measurements. In 356 oxide cells both constants were a median 2% above those of a method in VASP, whose static constant erred by about 25% against measured oxides. That one was 1.6 to 1.8 times too high for five of nine films with much La or Zr, and only 0.4 to 0.6 of the four highest measured constants, those of Nb₂O₅, SrTa₂O₆, LaLuO₃ and a bismuth borate.", "electronic_dielectric_constant": 4.66, "static_dielectric_constant": 24.5, "mean_born_charges_e": {"Al": 3.19, "O": -2.5, "Ti": 4.72, "Zr": 5.28}}, "run_times": ["r²SCAN+rVV10 relaxation, perturbation theory with a field and Allen–Feldman sums in our DFT code (96 atoms): 426 s on 16 vCPUs (AMD EPYC)."]}